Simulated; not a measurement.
{"formula": "CaNb2O6", "space_group": "Pbcn", "property": "the gap and the moments in a hybrid functional", "method": {"name": "a hybrid functional, starting from the crystal as relaxed in r²SCAN", "program": "dft", "settings": {"hybrid": "B3LYP"}, "run_in": "B3LYP", "as_run": ["The DFT code calculated the crystal as relaxed in r²SCAN, with no atom moved, in B3LYP, which has 20% exact exchange at every range, with parameters fitted to molecules."], "in_general": "Bands and any moments are made self-consistent in the hybrid from the ground state's magnetic order, with atoms held and without spin–orbit coupling. The less a crystal screens, the more exact exchange it needs. In our tests against 125 nonmagnetic solids' measured gaps, HSE06 was mostly nearer where PBE0 gave under 5 eV, which averaged 0.5 too wide. PBE0 was nearer above. Beyond 6.5 eV both fell short. The DFT code gives the levels and the moments, and our own scripts find the band edges among them."}, "notes": ["The DFT code calculated the crystal as relaxed in r²SCAN, with no atom moved, in B3LYP, which has 20% exact exchange at every range, with parameters fitted to molecules."], "structure": {"cell": {"a": 15.001, "b": 5.784, "c": 5.218}, "sites": [["Ca", "4c", 0, 0.2221, 0.25], ["Nb", "8d", 0.1651, 0.3138, 0.7009], ["O", "8d", 0.0884, 0.0986, 0.5954], ["O", "8d", 0.0997, 0.4304, 0.9916], ["O", "8d", 0.243, 0.3599, 0.3766]], "relaxed_in": "r²SCAN", "starting_structure": "a measured one from the Crystallography Open Database"}, "values": {"band_gap_by_B3LYP_in_eV": 5.65}, "notes_on_the_results": {"notes": ["Band gap (B3LYP): 5.65 eV, indirect, from a point near k = (0, 0, 0.32) to Γ. The least direct gap is 5.73 eV, at Γ. r²SCAN's own gap is 4.22 eV, and its least direct gap is 4.31 eV. Here k is in the reciprocal axes of the conventional cell."]}, "run_times": {"this_calculation": ["B3LYP single point with band energies (36 atoms, 12 k-points, bands at 7 k-points): 3.5 min on 16 vCPUs (AMD EPYC)."]}}